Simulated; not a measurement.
{"conductor": "Au (fcc)", "space_group": "Fm-3m (225)", "shape": "a free-standing (111) film", "atoms_in_the_bare_cut's_repeat": "Au13", "nominal_thickness_nm_at_r²SCAN's_lattice": 3.1, "series": ["The (111) films of Au (fcc)", "Conductors' bare films of about 3 nm in thickness"], "about": "The ballistic conductance counts the channels that are open along the current, with the atoms at rest. It's the most that this perfect periodic structure could pass, with ideal contacts, and isn't a resistivity: a real line conducts far less once it's longer than a mean free path, and roughness can scatter its surface's states most.", "method": "Plane-wave PAW DFT in VASP, in r²SCAN, PBEsol, RPBE and PBEsol+SOC, at 450 eV, with the datasets Au, about 15 Å of vacuum and no dipole correction. The structure is r²SCAN's, and in PBEsol and RPBE it's scaled evenly to that method's own bulk volume, without being relaxed again. PBEsol+SOC adds spin–orbit coupling to PBEsol's converged potential, without further self-consistency. The self-consistent run, which gives the work function, has a Gaussian smearing of 0.06 eV, and k-points that span 96 Å or more. In its fixed potential we took the bands and their slopes at 1134 k-points in r²SCAN, on a mesh that is 3 times as fine near the Fermi level. Our own script then continued each level linearly across its cell of that mesh, found the chemical potential at 300 K, and averaged the number of open channels over the electrons' energies. The bulk's values are calculated likewise, along the same direction. The nominal thickness is that of a layer that holds the conductor's atoms at the bulk's mean volume for an atom. The excess energy is at 0 K, over as much of the bulk crystal as its atoms make. 1 fΩ m² is 10⁻¹⁵ Ω m², and one quantum is 77.5 µS.", "structure_found_by": "It's a flat cut through the crystal. It keeps r²SCAN's bulk lattice along its plane, in the shortest repeat. PBEsol relaxed all its atoms, both as cut and from a shaken start with no symmetry. The shaken one ended no lower, to within 6 meV, so r²SCAN then relaxed the other. Longer repeats and other packings weren't searched, so it needn't be the lowest form, and a real film might reconstruct or break up. r²SCAN's relaxation has 0.1 eV of smearing, and k-points that span 40 Å or more. With those it also tried a start with parallel moments and one with mixed signs. No moment of 0.1 μB stayed that lowers the cell by 3 meV, so the final runs start with no spin.", "tests": "Our sums gave free electrons' exact conductance within 1% in one, two and three dimensions, but they can miscount at a node or a small gap, usually upwards, unless the mesh there is very fine. Several metals' bulk conductances are within about 1% of those that a second code, our DFT code, gave by another method, and CoSi's and CuAl2's within 3%. A finer mesh moved most tested bulks' by at most about 1%. In seven films, of Cu, Ru, Mo, NiAl, MoP, CoSi and NbAs, a cutoff of 600 eV, 5 Å more vacuum, denser k-points or a finer mesh for the bands moved r²SCAN's conductance by at most 1.1%, its excess energy by 0.4% and its work function by 0.03 eV (0.7%). ", "lab_check": "The conductance hasn't been checked against measurements. The work functions missed our check, on 24 clean faces of ten elements, in films of 1.5 nm or more, against Derry, Kern and Worth's recommended values (as arXiv:1902.07811 quotes them). On average r²SCAN's were 0.28 eV (5.9%) off, PBEsol's 0.20 eV (4.2%) and RPBE's 0.41 eV (8.7%), mostly too low, where our mark was 5%. Their changes between faces were 38 to 43% off, against a mark of 35%, though about 89% had the right sign.", "results": {"r²SCAN": {"ballistic_conductance_along": {"[10-1]": {"in_quanta_of_2e2_over_h_per_nm_of_width": 36.0, "per_area_of_the_cross_section_per_fOhm_m2": 0.901, "the_bulk's_per_fOhm_m2": 0.902, "over_the_bulk's": 0.998, "quanta_with_the_chemical_potential_shifted_by_eV": {"-0.2": 35.0, "-0.1": 35.5, "+0.1": 36.4, "+0.2": 36.7}, "conductivity_over_the_bulk's_if_all_states_had_one_lifetime": 0.957}, "[1-21]": {"in_quanta_of_2e2_over_h_per_nm_of_width": 33.4, "per_area_of_the_cross_section_per_fOhm_m2": 0.836, "the_bulk's_per_fOhm_m2": 0.865, "over_the_bulk's": 0.966, "quanta_with_the_chemical_potential_shifted_by_eV": {"-0.2": 32.4, "-0.1": 32.9, "+0.1": 33.8, "+0.2": 34.1}, "conductivity_over_the_bulk's_if_all_states_had_one_lifetime": 0.957}}, "density_of_states_at_the_chemical_potential_per_eV_and_atom_of_the_conductor": 0.278, "the_bulk's_density_of_states": 0.27, "work_function_eV": 5.18, "excess_energy_eV_per_atom": 0.061, "excess_energy_per_nominal_surface_J_m2": 0.86}, "PBEsol": {"lengths_scaled_by": 0.9891, "ballistic_conductance_along": {"[10-1]": {"in_quanta_of_2e2_over_h_per_nm_of_width": 36.5, "per_area_of_the_cross_section_per_fOhm_m2": 0.923, "the_bulk's_per_fOhm_m2": 0.918, "over_the_bulk's": 1.01, "quanta_with_the_chemical_potential_shifted_by_eV": {"-0.2": 35.5, "-0.1": 36.0, "+0.1": 36.8, "+0.2": 37.0}, "conductivity_over_the_bulk's_if_all_states_had_one_lifetime": 0.952}, "[1-21]": {"in_quanta_of_2e2_over_h_per_nm_of_width": 33.9, "per_area_of_the_cross_section_per_fOhm_m2": 0.856, "the_bulk's_per_fOhm_m2": 0.883, "over_the_bulk's": 0.969, "quanta_with_the_chemical_potential_shifted_by_eV": {"-0.2": 32.9, "-0.1": 33.4, "+0.1": 34.1, "+0.2": 34.3}, "conductivity_over_the_bulk's_if_all_states_had_one_lifetime": 0.952}}, "density_of_states_at_the_chemical_potential_per_eV_and_atom_of_the_conductor": 0.294, "the_bulk's_density_of_states": 0.284, "work_function_eV": 5.32, "excess_energy_eV_per_atom": 0.068, "excess_energy_per_nominal_surface_J_m2": 0.98}, "RPBE": {"lengths_scaled_by": 1.0173, "ballistic_conductance_along": {"[10-1]": {"in_quanta_of_2e2_over_h_per_nm_of_width": 35.3, "per_area_of_the_cross_section_per_fOhm_m2": 0.867, "the_bulk's_per_fOhm_m2": 0.873, "over_the_bulk's": 0.994, "quanta_with_the_chemical_potential_shifted_by_eV": {"-0.2": 34.3, "-0.1": 34.8, "+0.1": 35.8, "+0.2": 36.2}, "conductivity_over_the_bulk's_if_all_states_had_one_lifetime": 0.958}, "[1-21]": {"in_quanta_of_2e2_over_h_per_nm_of_width": 32.8, "per_area_of_the_cross_section_per_fOhm_m2": 0.806, "the_bulk's_per_fOhm_m2": 0.836, "over_the_bulk's": 0.964, "quanta_with_the_chemical_potential_shifted_by_eV": {"-0.2": 31.9, "-0.1": 32.3, "+0.1": 33.3, "+0.2": 33.7}, "conductivity_over_the_bulk's_if_all_states_had_one_lifetime": 0.958}}, "density_of_states_at_the_chemical_potential_per_eV_and_atom_of_the_conductor": 0.302, "the_bulk's_density_of_states": 0.295, "work_function_eV": 4.96, "excess_energy_eV_per_atom": 0.037, "excess_energy_per_nominal_surface_J_m2": 0.51}, "PBEsol+SOC": {"lengths_scaled_by": 0.9891, "ballistic_conductance_along": {"[10-1]": {"in_quanta_of_2e2_over_h_per_nm_of_width": 36.5, "per_area_of_the_cross_section_per_fOhm_m2": 0.922, "the_bulk's_per_fOhm_m2": 0.917, "over_the_bulk's": 1.01, "quanta_with_the_chemical_potential_shifted_by_eV": {"-0.2": 35.5, "-0.1": 36.0, "+0.1": 36.7, "+0.2": 36.9}, "conductivity_over_the_bulk's_if_all_states_had_one_lifetime": 0.95}, "[1-21]": {"in_quanta_of_2e2_over_h_per_nm_of_width": 33.8, "per_area_of_the_cross_section_per_fOhm_m2": 0.856, "the_bulk's_per_fOhm_m2": 0.884, "over_the_bulk's": 0.968, "quanta_with_the_chemical_potential_shifted_by_eV": {"-0.2": 33.0, "-0.1": 33.5, "+0.1": 34.0, "+0.2": 34.3}, "conductivity_over_the_bulk's_if_all_states_had_one_lifetime": 0.95}}, "density_of_states_at_the_chemical_potential_per_eV_and_atom_of_the_conductor": 0.313, "the_bulk's_density_of_states": 0.3}}, "agreement_on_the_conductance_per_area": {"[10-1]": {"range_across_methods_as_percent_of_their_mean": 6, "it_is": "within 3% of the bulk's in at least one method"}, "[1-21]": {"range_across_methods_as_percent_of_their_mean": 6, "it_is": "below the bulk's in every method"}}, "inside_the_film": {"about": "In r²SCAN. The shares of the conductance along [10-1] weigh each state by its projections on the atoms' spheres, which favour d orbitals.", "layers": 13, "spacings_of_the_top_layers_in_the_bulk_and_here_A": [[2.383, 2.414], [2.383, 2.369], [2.383, 2.366]], "percent_of_the_conductance_by_layer_from_the_top": [["Au", 8.2], ["Au", 7.5], ["Au", 7.6], ["Au", 7.6], ["Au", 7.6], ["Au", 7.6], ["Au", 7.6], ["Au", 7.6], ["Au", 7.6], ["Au", 7.6], ["Au", 7.6], ["Au", 7.5], ["Au", 8.2]]}, "structure_in_r²SCAN": {"repeat_A": [[2.9184, 0.0, 0.0], [1.4592, 2.5274, 0.0]], "currents'_directions": {"[10-1]": [1.0, 0.0, 0.0], "[1-21]": [0.0, -1.0, 0.0]}, "atoms_A": [["Au", 0.0, 0.0, 7.523], ["Au", 2.918, 1.685, 9.937], ["Au", 1.459, 0.842, 12.305], ["Au", 0.0, 0.0, 14.671], ["Au", 2.918, 1.685, 17.05], ["Au", 1.459, 0.842, 19.423], ["Au", 0.0, 0.0, 21.8], ["Au", 2.918, 1.685, 24.177], ["Au", 1.459, 0.842, 26.55], ["Au", 0.0, 0.0, 28.929], ["Au", 2.918, 1.685, 31.295], ["Au", 1.459, 0.842, 33.663], ["Au", 0.0, 0.0, 36.077]]}, "run_times": ["r²SCAN relaxation of a bulk crystal, in VASP, 2 runs (1 atoms): 11 to 29 s each on 16 vCPUs (AMD EPYC, Intel Xeon).", "r²SCAN bands of a bulk crystal, in VASP (1 atoms): 140 s on 16 vCPUs (AMD EPYC).", "PBEsol relaxation of a bulk crystal, in VASP, 2 runs (1 atoms): 5 to 12 s each on 16 vCPUs (AMD EPYC).", "PBEsol bands of a bulk crystal, in VASP (1 atoms): 50 s on 16 vCPUs (AMD EPYC).", "RPBE relaxation of a bulk crystal, in VASP, 2 runs (1 atoms): 8 to 11 s each on 16 vCPUs (AMD EPYC).", "RPBE bands of a bulk crystal, in VASP (1 atoms): 76 s on 16 vCPUs (Intel Xeon).", "PBEsol bands with spin–orbit coupling of a bulk crystal, in VASP (1 atoms): 169 s on 16 vCPUs (Intel Xeon).", "PBEsol relaxation of a film, in VASP, 2 runs (13 atoms): 594 to 2,989 s each on 16 vCPUs (AMD EPYC).", "r²SCAN relaxation of a film, in VASP (13 atoms): 2,181 s on 16 vCPUs (AMD EPYC).", "r²SCAN single point of a film, in VASP, 2 runs (13 atoms): 478 to 1,232 s each on 16 vCPUs (AMD EPYC).", "r²SCAN bands of a film, in VASP (13 atoms): 5,720 s on 16 vCPUs (AMD EPYC).", "r²SCAN single point of a bulk crystal, in VASP (1 atoms): 215 s on 16 vCPUs (AMD EPYC).", "PBEsol bands of a film, in VASP (13 atoms): 2,703 s on 16 vCPUs (AMD EPYC).", "PBEsol single point of a bulk crystal, in VASP (1 atoms): 62 s on 16 vCPUs (AMD EPYC).", "RPBE bands of a film, in VASP (13 atoms): 6,184 s on 16 vCPUs (AMD EPYC).", "RPBE single point of a bulk crystal, in VASP (1 atoms): 89 s on 16 vCPUs (AMD EPYC).", "PBEsol bands with spin–orbit coupling of a film, in VASP (13 atoms): 22,374 s on 16 vCPUs (AMD EPYC)."]}